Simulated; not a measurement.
{"formula": "Mg5Pt2AgIn2", "space_group": "P4/mbm", "property": "optical response and colour of a metal", "method": {"name": "r²SCAN", "program": "dft", "known_error": "In our tests on 21 metals, its reflectance near 633 nm missed the measured one by 4 percentage points in the median, but by 19 to 28 in copper, TiN and AuAl₂, and in an earlier test by 38 in VN."}, "notes": ["The spectrum is that of independent particles, without local fields or spin–orbit coupling. The free electrons' damping isn't calculated, but taken as 0.1 eV. The transitions between bands are smeared by 0.1 eV, and their lifetimes, which would smooth peaks and dips, are left out.", "A reflectance is a flat surface's at normal incidence, and the colour is that of its mirror reflection in daylight. They and ε are means over polarisations. The film is free-standing and has that mean ε, and the sunlight is AM1.5G. The sphere is far smaller than the wavelength, and a value for a range is a mean over photon energy.", "The lowest plasmon is taken as the first energy at which ε₁ rises through zero with an ε₂ under 2, or under 5 if that zero is sharp. The strongest peak of energy loss can lie far higher. Over 8 eV ε₁ often grazes zero, so the plasmon can be many eV wide, and another zero could have counted. Its energy hasn't been tested against measurement."], "structure": {"cell": {"a": 9.868, "c": 4.026}, "sites": [["Mg", "2c", 0, 0.5, 0.5], ["Mg", "8j", 0.0782, 0.2028, 0.5], ["Pt", "4g", 0.3707, 0.8707, 0], ["Ag", "2a", 0, 0, 0], ["In", "4g", 0.1671, 0.6671, 0]], "relaxed_in": "r²SCAN", "starting_structure": "a calculated one from the Alexandria database"}, "values": {"unscreened_plasma_energy_of_free_electrons_eV": 5.15, "least_unscreened_plasma_energy_over_polarisations_eV": 4.4, "polarisation_of_plasmon_and_onset": "along c", "lowest_plasmon_eV": 11.28, "interband_onset_eV": null, "reflectance_percent": {"450 nm": 74, "550 nm": 79, "633 nm": 82, "650 nm": 82}, "permittivity_at_633_nm": {"ε1": -22, "ε2": 13}, "interband_ε2": {"0.5 eV": 164, "0.75 eV": 102, "1 eV": 59, "1.25 eV": 34, "1.5 eV": 23, "2 eV": 12, "3 eV": 5.9, "5 eV": 3.5}, "plasmonic_quality_−ε1/ε2_at_633_nm": 1.6, "colour_CIELAB": {"L*": 91, "a*": 0, "b*": 4, "C*": 4}, "sunlight_absorbed_by_an_opaque_piece_percent": 19, "daylight_through_a_10_nm_film_percent": 27, "width_of_hyperbolic_range_eV": 0.0, "absorption_of_a_small_sphere_in_water_um2_per_um3": {"400 to 700 nm": 15, "700 to 1350 nm": 2.0}, "mean_interband_ε2_from_800_to_2500_nm": 70}, "ground_state": {"method": "r²SCAN", "program": "dft", "energy_above_hull_meV_per_atom": 133, "magnetic_order": "none"}, "notes_on_the_results": {"notes": ["The free electrons' plasma energy is 5.15 eV (4.4 across c and 6.4 along c). The plasmon is given for light polarised along c, where the crystal conducts best. With the transitions between bands, the lowest plasmon lies at 11.28 eV, where that polarisation's ε₁ rises through zero and ε₂, with the free electrons' part, is 1.2.", "For light polarised along c, the ε₂ of the transitions between bands is already over 1 at 0.3 eV, the lowest energy that is looked at, so no onset is given. A clear window, in which it stays under 1 just above the plasmon, is looked for only where the plasmon lies under 5 eV.", "At 633 nm, depending on the polarisation, it reflects 80% across c and 85% along c, a contrast of 6 points by the unrounded values.", "The absorption of a small sphere of it in water has no strong, clear peak between 0.5 and 5 eV, but rises to 141 μm² per μm³ by 5 eV. The sphere's plasmon needs ε₁ near −3.5 and a small ε₂."]}, "run_times": {"this_property": ["r²SCAN single point with independent-particle optics (20 atoms, 192 k-points, 96-point k-mesh for the optics, 269 bands, k·p interpolation between the k-points): 5.6 min on 4 vCPUs (Intel Xeon)."]}}